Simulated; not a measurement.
{"formula": "CaGa2Se4", "space_group": "Cccm", "property": "band gap", "method": {"name": "HSE06, without phonons or spin–orbit coupling, but for the values that name the coupling", "program": "dft", "known_error": "In our tests on 150 semiconductors to which it gave 1 to 4 eV, HSE06 missed the measured gap by 0.3 eV on average, and was up to about 1 eV too narrow in ionic ones."}, "notes": ["Coordinates of k are in the reciprocal axes of the conventional cell."], "values": {"band_gap_eV": 2.68, "gap_type": "indirect", "valence_top_at": "zone-boundary point k = (0, 0, 0.5)", "conduction_bottom_at": "zone-boundary point k = (0, 1, 0)", "least_direct_gap_eV": 2.86, "least_direct_gap_at": "zone-boundary point k = (0, 1, 0)", "band_gap_with_spin_orbit_eV": 2.65}, "structure": {"cell": {"a": 6.252, "b": 10.542, "c": 10.581}, "sites": [["Ca", "4a", 0, 0, 0.25], ["Ga", "8l", 0.0018, 0.2639, 0], ["Se", "8k", 0.25, 0.25, 0.1746], ["Se", "8l", 0.2296, 0.9236, 0]], "relaxed_in": "r²SCAN+rVV10", "starting_structure": "a calculated one from the Alexandria database"}, "ground_state": {"method": "r²SCAN+rVV10", "program": "dft", "energy_above_hull_meV_per_atom": 10, "band_gap_eV": 2.09, "magnetic_order": "none"}, "notes_on_the_results": {"notes": ["The gap with spin–orbit coupling is HSE06's, less the 0.03 eV that the coupling takes from the gap in r²SCAN on this structure.", "The remaining notes are on the crystal's structure and ground state.", "The crystal lies 10 meV per atom above another structure of this formula, a measured one (COD 1537523) in space group Fddd."]}, "run_times": {"this_property": ["HSE06 single point with band energies (14 atoms, 32 k-points, bands at 4 k-points): 29 s on 16 vCPUs (AMD EPYC).", "r²SCAN single point, 2 runs (14 atoms): 12 s (32 k-points) and 20 s (108 k-points) on 4 vCPUs (AMD EPYC).", "r²SCAN single point with band energies (14 atoms, 32 k-points, bands at 55 k-points): 12 s on 16 vCPUs (AMD EPYC).", "r²SCAN single point with band energies (14 atoms, 32 k-points, bands at 22 k-points): 23 s on 4 vCPUs (AMD EPYC).", "r²SCAN+SOC single point with band energies (14 atoms, 32 k-points, with a search for the band edges over many further k-points): 19 s on 16 vCPUs (AMD EPYC).", "Together these used 20 vCPU-minutes.", "Of these, the runs added for a study of the band edges with spin–orbit coupling (methods run: r²SCAN, r²SCAN+SOC) used 12 vCPU-minutes.", "A calculation may also rest on runs that weren't added for it."]}}